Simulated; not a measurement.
{"material": "AuSn₄ with Pd on 1 of 4 Au sites", "family": "alloyed compounds of solder joints and wire bonds", "design": {"compound": "AuSn4", "pad_additive": "Pd", "pad_percent": 30, "solder_additive": "none", "solder_percent": 20}, "formula": "Au3PdSn16", "started_from": "a measured structure of the plain compound (Journal of the Less Common Metals, 1984; Crystallography Open Database 1510307)", "space_group_of_that_start": "Aea2", "method": "r²SCAN, at 0 K, with the cell and atoms relaxed and without spin–orbit coupling", "check_against_measurements": {"summary": "For plain compounds the change of volume passed its check against diffraction, where differences between two missed by 1.6 percentage points (root mean square, 106 crystals), or 2.1 for those of Fe and Co (19). So did an additive's effect on it in alloys without Fe or Co, missing by 0.8 in 10 series. The heat was compared with calorimetry on 52 crystals, and on 11 additions, whose effects it missed by 3.7 kJ for each mole of atoms, against a bar of 2.5, and the energy above rivals is unchecked.", "properties": {"change of volume": {"bar": "missed, with an error in an additive's effect of 1.01 percentage points in alloys with Fe or Co, the only ones that missed, against a bar of 1 and 1.7 for predicting no change", "least_change_taken_as_resolved": "2.2 percentage points"}, "heat of reaction": {"bar": "missed, with an error in a change of 11 kJ for each mole of atoms, against a bar of 8 and 27 for predicting no change", "least_change_taken_as_resolved": "11.1 kJ/mol of atoms"}}}, "warnings": "The compound is in the lowest of the ordered structures that were tried, which isn't always the one that is known, and it may form only when hot or under pressure. Most measured compounds of Cu, Ni, Fe and Co give out more heat than is calculated, so a positive heat needn't mean that one doesn't form. The rivals are the elements and a list of binary compounds, calculated in the same way, with no solid solutions or ternary compounds. Phonons aren't tested.", "volume_change_on_forming_from_the_solid_elements_percent": -1.15, "heat_of_formation_kJ_per_mole_of_atoms": -11.4, "energy_above_its_rivals_kJ_per_mole_of_atoms": 2.11, "rivals_lowest_mixture_by_shares_of_the_atoms": {"Sn": 0.4, "AuSn2": 0.45, "PdSn2": 0.15}, "largest_move_of_an_atom_on_relaxing_angstrom": 0.12, "largest_strain_of_the_cells_shape_percent": 0.5, "passes_the_test_of_stability": true, "test_of_stability": "On relaxing, no atom moves by over 0.6 Å and the cell's shape strains by at most 12%. The crystal also lies at most 5 kJ for each mole of atoms above its rivals, or, if the compound without additives already lies above its own rivals, at most 5 kJ more than that.", "volume_cubic_angstrom_per_atom": 25.135, "density_g_per_cm3": 8.578, "structure_before_relaxing": {"cell_angstrom": [[6.7366, 0.0, 0.0], [3.1867, 8.6983, 0.0], [3.1867, -1.1614, 8.6205]], "symbols": ["Au", "Au", "Sn", "Sn", "Sn", "Sn", "Sn", "Sn", "Sn", "Sn", "Au", "Pd", "Sn", "Sn", "Sn", "Sn", "Sn", "Sn", "Sn", "Sn"], "fractional_positions": [[0.0, 0.0, 0.0], [0.0, 0.5, -0.0], [0.2416, 0.1913, 0.0274], [0.2416, 0.6879, 0.8518], [0.2416, 0.5274, 0.1913], [0.2416, 0.3518, 0.6879], [0.7182, 0.48695, 0.31815], [0.7182, 0.65395, 0.82275], [0.7182, 0.31815, 0.98695], [0.7182, 0.82275, 0.15395], [0.0, 0.5, 0.5], [0.0, -0.0, 0.5], [0.2416, 0.6913, 0.5274], [0.2416, 0.1879, 0.3518], [0.2416, 0.0274, 0.6913], [0.2416, 0.8518, 0.1879], [0.7182, 0.98695, 0.81815], [0.7182, 0.15395, 0.32275], [0.7182, 0.81815, 0.48695], [0.7182, 0.32275, 0.65395]]}, "structure_after_relaxing": {"cell_angstrom": [[6.7507, -0.0094, -0.0107], [3.1812, 8.6609, 0.0161], [3.1812, -1.1405, 8.5856]], "symbols": ["Au", "Au", "Sn", "Sn", "Sn", "Sn", "Sn", "Sn", "Sn", "Sn", "Au", "Pd", "Sn", "Sn", "Sn", "Sn", "Sn", "Sn", "Sn", "Sn"], "fractional_positions": [[-0.01535, 0.00387, 0.00402], [-0.01605, 0.50366, 0.00435], [0.25032, 0.18608, 0.02072], [0.24451, 0.6897, 0.85386], [0.24416, 0.52252, 0.18909], [0.24725, 0.35373, 0.68802], [0.71753, 0.48733, 0.32197], [0.72331, 0.65417, 0.81835], [0.72366, 0.31898, 0.98554], [0.72065, 0.81998, 0.15429], [-0.01679, 0.50399, 0.50419], [-0.01612, 0.00441, 0.50366], [0.23738, 0.69646, 0.52462], [0.24312, 0.18333, 0.35523], [0.2389, 0.02408, 0.68285], [0.23584, 0.85661, 0.19794], [0.73045, 0.98342, 0.81162], [0.72471, 0.15281, 0.32468], [0.72895, 0.82518, 0.48396], [0.73197, 0.31012, 0.65145]]}, "additives_sites": "One ordered arrangement, the lowest that the learned potential PET-MAD found on relaxing candidates. It also gave the starting volume.", "unused_percentage": "Where the design's additive is \"none\", nothing is added, and the percentage beside it has no effect.", "run_times": ["search of arrangements with the learned potential PET-MAD (20 atoms): 19 s on 16 vCPUs (AMD EPYC).", "r²SCAN relaxation of the cell, 2 runs (20 atoms): 537 to 1,510 s each on 16 vCPUs (Intel Xeon).", "r²SCAN bands in the DFT code (20 atoms): 292 s on 16 vCPUs (Intel Xeon)."]}